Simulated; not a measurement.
{"formula": "MgRh2Pt", "space_group": "Imma", "property": "Bader charges", "method": {"name": "r²SCAN, with Bader's analysis of the density", "program": "our DFT code", "known_error": "In our tests on over 100 crystals, our DFT code's and VASP's mean charges of an element differed by 0.01 e in the median, and by about 0.3 e at most, in perchlorates, where our DFT code's match a calculation with all the electrons."}, "notes": ["Sites are numbered by element in the order of the structure's list, and are given only where an element's atoms differ by 0.05 e or more.", "A Bader charge is not an oxidation state: in a salt it's usually smaller, and in an alloy it also counts how the atoms share the space.", "Our own script averages the atoms' charges, and gives any maximum of the density on a bond between two like atoms of a non-metal or metalloid to those atoms.", "Electrons between the atoms, as in an electride, count as an atom's unless the density has a maximum there.", "The values leave out spin–orbit coupling."], "structure": {"cell": {"a": 5.546, "b": 7.589, "c": 5.497}, "sites": [["Mg", "4c", 0.25, 0.25, 0.25], ["Rh", "4a", 0, 0, 0], ["Rh", "4d", 0.25, 0.25, 0.75], ["Pt", "4b", 0, 0, 0.5]], "relaxed_in": "r²SCAN", "starting_structure": "a calculated one from the Alexandria database"}, "values": {"mean_charges_e": {"Mg": 1.62, "Rh": -0.33, "Pt": -0.95}, "charges_of_unlike_sites_e": {"Rh1": -0.5, "Rh2": -0.16}, "mean_basin_volumes_Å3": {"Mg": 5.0, "Rh": 16.4, "Pt": 20.1}}, "ground_state": {"method": "r²SCAN", "program": "our DFT code", "energy_above_hull_meV_per_atom": 59, "magnetic_order": "none"}, "run_times": {"this_property": ["Our DFT code, r²SCAN single point with Bader charges (8 atoms, 9×9×9 k-mesh): 21 s on 4 vCPUs (AMD EPYC)."]}}